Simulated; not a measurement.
{"formula": "Na3YNp2Se6", "space_group": "C2/m", "property": "effective masses", "method": {"name": "r²SCAN+rVV10 without spin–orbit coupling or phonons, as the bare bands' conductivity masses, averaged over each edge's carriers at 300 K", "program": "The DFT code and BoltzTraP2 26.3.1", "known_error": "We have no test on magnets or on f bands, whose masses depend strongly on the functional."}, "notes": ["A carrier's mass is the harmonic mean over directions.", "The distance to the next band is the least at one k-point, among the states within 0.1 eV of the edge.", "A density-of-states mass is that of one band with both spins which would hold as many carriers.", "The moments are held in their order, which a real crystal may have lost at 300 K. Another order, even of nearly the same energy, can halve or double a heavy mass.", "In reality an actinide's 5f bands are much changed by spin–orbit coupling and by correlation, which are left out, so the figures for any edge that is made of them are only a rough guide.", "Coordinates of k are in the reciprocal axes of the conventional cell.", "The remaining notes are on the crystal's structure and ground state.", "A partly filled 5f shell has several states in r²SCAN, and a calculation can end in one that is up to 0.1 eV per atom above the lowest, with another gap and another ranking of the magnetic orders.", "The ground state's moments on neptunium are the spins alone, without the orbital moments that spin–orbit coupling brings. The real moments on neptunium, and their order, may be quite different, or they may vanish.", "r²SCAN puts the filled 5f levels of neptunium too high and the empty ones too low, so the real gap may be much wider than r²SCAN's.", "With spin–orbit coupling a gap in r²SCAN+rVV10 is usually too narrow, so it needn't be nearer the real one than the gap without.", "r²SCAN+rVV10 can choose the wrong magnetic order, or give one to a crystal that really has none."], "caution": "Some of these results are doubtful; see the notes after them.", "structure": {"cell": {"a": 7.263, "b": 12.598, "c": 7.282, "beta": 109.48}, "sites": [["Na", "2a", 0, 0, 0], ["Na", "4g", 0, 0.3325, 0], ["Y", "2d", 0, 0.5, 0.5], ["Np", "4h", 0, 0.1661, 0.5], ["Se", "4i", 0.252, 0, 0.737], ["Se", "8j", 0.2424, 0.3367, 0.7371]], "relaxed_in": "r²SCAN+rVV10", "starting_structure": "a calculated one from the Alexandria database"}, "values": {"electron_mass_mₑ": 0.45, "electron_masses_by_direction_mₑ": {"along b": 0.31, "at 7° from the normal to the bc plane": 0.51, "at 7° from c": 0.68}, "electron_density_of_states_mass_mₑ": 0.74, "effective_density_of_conduction_states_at_300_K_per_cm3": 1.6e+19, "conduction_bottom_at": "zone-boundary point k = (0, 1, 0)", "distance_to_the_next_conduction_band_of_its_spin_eV": 0.29, "distance_to_the_conduction_bottom_of_the_other_spin_eV": 0.38, "hole_mass_mₑ": 1.3, "hole_masses_by_direction_mₑ": {"at 12° from a": 0.62, "at 12° from the normal to the ab plane": 2.4, "along b": 3.1}, "hole_density_of_states_mass_mₑ": 0.92, "effective_density_of_valence_states_at_300_K_per_cm3": 2.2e+19, "valence_top_at": "Γ", "distance_to_the_next_valence_band_of_its_spin_eV": 0.1, "distance_to_the_valence_top_of_the_other_spin_eV": 1.63}, "ground_state": {"method": "r²SCAN+rVV10", "program": "dft", "energy_above_hull_meV_per_atom": 1, "magnetic_order": "ferromagnetic"}, "notes_on_the_results": {"notes": ["Spin–orbit coupling, which is left out, takes much of r²SCAN+rVV10's gap, so the real masses may be far from these, and even several times lighter.", "The gap of these bands, 0.73 eV, is well under HSE06's, 1.50, so their edges may be other states than the real ones, or have other shapes."]}, "run_times": {"this_property": ["r²SCAN+rVV10 single point with band energies, 6 runs (12 atoms, 150 k-points, spin-polarised): from 1.7 min (bands at 63 k-points) to 4.0 min (bands at 260 k-points) on 16 vCPUs (Intel Xeon), summing to 19 min.", "BoltzTraP2, band interpolation and Boltzmann transport (12 atoms, 7 bands, 702 irreducible k-points): 27 s on 4 vCPUs (Intel Xeon).", "Together these used 5.1 vCPU-hours."]}}